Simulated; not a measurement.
{"formula": "Y2Sc", "space_group": "C2/m", "property": "Bader charges", "method": {"name": "r²SCAN, with Bader's analysis of the density", "program": "our DFT code", "known_error": "In our tests on over 100 crystals, our DFT code's and VASP's mean charges of an element differed by 0.01 e in the median, and by about 0.3 e at most, in perchlorates, where our DFT code's match a calculation with all the electrons."}, "notes": ["A Bader charge is not an oxidation state: in a salt it's usually smaller, and in an alloy it also counts how the atoms share the space.", "Our own script averages the atoms' charges, and gives any maximum of the density on a bond between two like atoms of a non-metal or metalloid to those atoms.", "Electrons between the atoms, as in an electride, count as an atom's unless the density has a maximum there.", "The remaining notes are on the crystal's structure and ground state.", "r²SCAN can give a metal moments that are too large, or that the real one lacks, and can choose the wrong order."], "caution": "Some of these results are doubtful; see the notes after them.", "structure": {"cell": {"a": 12.771, "b": 3.555, "c": 8.316, "beta": 104.11}, "sites": [["Y", "4i", 0.1338, 0, 0.0338], ["Y", "4i", 0.184, 0, 0.6365], ["Sc", "4i", 0.4696, 0, 0.6921]], "relaxed_in": "r²SCAN", "starting_structure": "a calculated one from the Alexandria database"}, "values": {"mean_charges_e": {"Y": null, "Sc": null}, "mean_basin_volumes_Å3": {"Y": 29.9, "Sc": 27.9}, "electrons_outside_the_atoms_per_formula_unit": null}, "ground_state": {"method": "r²SCAN", "program": "our DFT code", "energy_above_hull_meV_per_atom": 31, "magnetic_order": "antiferromagnetic", "kind_of_order_is_decided_in_this_method": false}, "notes_on_the_results": {"notes": ["The density has maxima away from the nuclei, whose 0.41 electrons per formula unit belong to no atom.", "Some are so faint that a small change of the density could remove them. Y has +0.24 e with them and about +0.13 without and Sc has −0.06 e with them and about −0.25 without, so these charges are not settled.", "The basins leave out 4% of the cell, where the density is under 0.001 electrons per bohr³ or belongs to no atom.", "The remaining notes are on the crystal's structure and ground state.", "The magnetic order is undecided, since the lowest states are too close to rank with confidence."]}, "run_times": {"this_property": ["Our DFT code, r²SCAN single point with Bader charges (12 atoms, 240 k-points, spin-polarised): 2.1 min on 16 vCPUs (AMD EPYC)."]}}